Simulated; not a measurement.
{"formula": "C2H9CoNO7P2", "space_group": "P-1", "property": "relaxed structure and formation energy", "method": {"name": "r²SCAN+U+rVV10 (U = 2.3 eV on Co)", "program": "dft", "known_error": "On molecular and organic crystals with hydrogen in our tests, none with a Hubbard U, it put 14 formation energies 0.1 eV per atom below their measured enthalpies, and made volumes 5% too small, on average. Its competing phases and elements may have used any of our builds. Put on one zero, their energies agreed within 0.13 meV per atom in nine of ten, but about one magnetic run in fifty ended in another state."}, "notes": ["The hull is built from a list of measured and predicted phases of these elements, in the same method. Most of those were relaxed by a learned potential and then loosely by DFT, which in a few left the potential's cell as it was.", "The energies of the metals with a U, and of O₂, F₂ and Cl₂, each have a shift that is fitted to measured formation enthalpies.", "The formation energy leaves out zero-point energy, which matters with so much hydrogen, and in our tests those of compounds rich in N–H bonds lay 0.06 to 0.19 eV per atom below their measured enthalpies.", "An organic compound can lie far above the hull and still keep, since its bonds change only over high barriers.", "The groups are judged by their atoms' distances, and leave out bonds to metals.", "A label such as H1 counts that element's sites, in the structure's order.", "Our list of phases has no other structure of this formula, so none was compared.", "Its gap is called direct or indirect in the zone of the magnetic cell, which is twice as large as the crystal's primitive cell and folds its bands.", "In our tests on oxides, the gap in r²SCAN with a U missed measured ones by 0.5 eV on average, and was about as often too wide as too narrow.", "r²SCAN+U+rVV10 can choose the wrong magnetic order, or give one to a crystal that really has none."], "caution": "Some of these results are doubtful; see the notes after them.", "values": {"formation_energy_eV_per_atom": -1.132, "energy_above_hull_meV_per_atom": 89, "band_gap_eV": 3.81, "gap_is_direct": true, "least_direct_gap_eV": 3.81, "density_g_per_cm3": 2.42, "volume_Å3_per_atom": 8.74, "magnetic_order": "antiferromagnetic", "kind_of_order_is_decided_in_this_method": true, "net_moment_μB_per_formula_unit": 0.0, "covalent_groups_of_non_metals_per_formula_unit": {"NH4": 1, "C2H5O7P2": 1}, "dimensions_of_bonding": 1, "is_polar": false, "nearest_neighbours_Å": {"H–O": 0.98, "N–H": 1.03, "H–C": 1.09, "C–O": 1.46, "P–O": 1.51, "Co–O": 2.03}, "neighbours": {"N": "4 H (3 at 1.03 and 1 at 1.04 Å)", "H1, H3 and H7": "1 N at 1.03 Å, facing 1 O at 1.77 to 1.82 Å (N–H···O 162 to 178°)", "H2": "1 O at 0.98 Å, facing 1 O at 1.83 Å (O–H···O 161°)", "H4, H6 and H9": "1 C at 1.09 Å", "H5": "1 O at 1.03 Å, facing 1 O at 1.49 Å (O–H···O 174°)", "H8": "1 N at 1.04 Å, facing 1 O at 1.71 Å (N–H···O 158°)", "Co": "6 O at 2.03 to 2.22 Å [CoO₆ octahedron, angles 80 to 101°]", "C1": "1 O at 1.46 Å, 1 C at 1.52 Å (O–C–C 112°) and 2 P at 1.84 and 1.85 Å", "C2": "3 H at 1.09 Å and 1 C at 1.52 Å", "P1 and P2": "3 O at 1.51 to 1.59 Å and 1 C at 1.84 to 1.85 Å", "O1": "1 H at 0.98 Å, 1 C at 1.46 Å and 1 Co at 2.22 Å (C–O–Co 105°)", "O2, O6 and O7": "1 P at 1.51 to 1.52 Å and 1 Co at 2.03 to 2.12 Å (P–O–Co 116 to 141°)", "O3": "1 P at 1.54 Å and 2 Co at 2.05 and 2.15 Å", "O4": "1 H at 1.49 Å (bonded to another atom) and 1 P at 1.51 Å", "O5": "1 H at 1.03 Å and 1 P at 1.59 Å"}, "shortest_distances_of_other_pairs_Å": {"Co–Co": 3.21}, "lowest_mixture_of_other_formulas": [{"formula": "NH4H2PO4", "space_group": "Fdd2", "share_of_atoms": 0.273, "formation_energy_eV_per_atom": -1.314, "structure_is_from": "the Materials Project"}, {"formula": "Co2P2O7", "space_group": "P2_1/c", "share_of_atoms": 0.25, "formation_energy_eV_per_atom": -2.11, "structure_is_from": "the Materials Project"}, {"formula": "CH4", "space_group": "I-43m", "share_of_atoms": 0.227, "formation_energy_eV_per_atom": -0.258, "structure_is_from": "the Materials Project"}, {"formula": "(NH4)4P4O12", "space_group": "Cmce", "share_of_atoms": 0.204, "formation_energy_eV_per_atom": -1.352, "structure_is_from": "the Materials Project"}, {"formula": "C", "share_of_atoms": 0.045}], "energy_above_that_mixture_meV_per_atom": 89}, "measured": ["Measured at an unlisted temperature: a = 5.463 Å, b = 7.721 Å, c = 9.976 Å, α = 71.20°, β = 82.39° and γ = 87.92° (Chemistry of Materials, 2003; COD 4000285). The relaxed volume is 2.6% smaller. In the measured cell, the relaxed fractional coordinates put every atom but H within 0.12 Å of its measured place, and every H within 0.30 Å. A measured place of H is often rough, above all where it was found with X-rays, which hardly see H and put it too near the atom that it is bonded to.", "Measured: volume 8.97 Å³/atom (293 K, diffraction)."], "structure": {"cell": {"a": 5.467, "b": 7.659, "c": 9.795, "alpha": 71.08, "beta": 82.51, "gamma": 87.78}, "sites": [["N", "2i", 0.2001, 0.1425, 0.3659], ["H", "2i", 0.0425, 0.1782, 0.3156], ["H", "2i", 0.1332, 0.7946, 0.0634], ["H", "2i", 0.1577, 0.1208, 0.476], ["H", "2i", 0.1979, 0.3886, 0.0365], ["H", "2i", 0.2404, 0.8438, 0.8415], ["H", "2i", 0.2599, 0.1509, 0.0605], ["H", "2i", 0.2846, 0.0297, 0.3446], ["H", "2i", 0.3139, 0.2579, 0.3307], ["H", "2i", 0.4883, 0.3205, 0.968], ["Co", "2i", 0.1688, 0.6361, 0.3637], ["C", "2i", 0.1943, 0.3181, 0.8428], ["C", "2i", 0.2909, 0.2917, 0.9864], ["P", "2i", 0.2843, 0.5464, 0.71], ["P", "2i", 0.2887, 0.1424, 0.7552], ["O", "2i", 0.0744, 0.6825, 0.1415], ["O", "2i", 0.1051, 0.1583, 0.648], ["O", "2i", 0.1303, 0.5579, 0.5864], ["O", "2i", 0.2093, 0.6963, 0.7767], ["O", "2i", 0.2438, 0.9512, 0.8824], ["O", "2i", 0.4389, 0.4592, 0.331], ["O", "2i", 0.4419, 0.8405, 0.307]], "relaxed_in": "r²SCAN+U+rVV10 (U = 2.3 eV on Co)", "before_relaxation": {"source": "a measured one from the Crystallography Open Database", "space_group": "P-1", "cell": {"a": 5.463, "b": 7.721, "c": 9.976, "alpha": 71.2, "beta": 82.39, "gamma": 87.92}, "sites": [["N", "2i", 0.2054, 0.1477, 0.3603], ["H", "2i", 0.066, 0.176, 0.309], ["H", "2i", 0.126, 0.784, 0.071], ["H", "2i", 0.176, 0.139, 0.445], ["H", "2i", 0.2263, 0.3762, 0.0183], ["H", "2i", 0.229, 0.883, 0.837], ["H", "2i", 0.2486, 0.1659, 0.0413], ["H", "2i", 0.279, 0.032, 0.35], ["H", "2i", 0.332, 0.24, 0.34], ["H", "2i", 0.4714, 0.297, 0.961], ["Co", "2i", 0.1734, 0.6386, 0.3676], ["C", "2i", 0.1965, 0.3142, 0.8365], ["C", "2i", 0.2947, 0.2857, 0.9772], ["P", "2i", 0.2828, 0.5415, 0.7072], ["P", "2i", 0.2861, 0.1409, 0.7489], ["O", "2i", 0.0743, 0.6881, 0.1462], ["O", "2i", 0.105, 0.1608, 0.6428], ["O", "2i", 0.125, 0.5562, 0.5872], ["O", "2i", 0.2126, 0.6866, 0.7765], ["O", "2i", 0.2378, 0.9523, 0.8726], ["O", "2i", 0.4421, 0.463, 0.337], ["O", "2i", 0.4446, 0.8427, 0.3103]]}}, "notes_on_the_results": {"notes": ["DFT reaches this structure both by itself and after a learned potential has taken the relaxation's first steps. No distortion of lower symmetry was looked for, except any that an order of spins or orbitals brings, so the crystal may be unstable against one.", "Through its 6 O, Co shares an edge with 1 Co, and corners with 5 P. Through its 3 O, P1 shares corners with 3 Co. Through its 3 O, P2 shares corners with 2 Co. That count leaves out N and C.", "The strongest bonds, judged by their lengths, form chains and separate NH₄ groups, and the shortest contact between those is H–O at 1.49 Å. That joins two of one kind of part, and not parts of different kinds. Between atoms other than H it is O–O at 2.51 Å.", "The formation energy is relative to N₂ molecules, H₂ molecules, Co's fitted energy, graphite, black P (measured enthalpies usually start from red P or else from white P, which lies higher) and O₂'s fitted energy.", "The relaxed crystal is itself among the listed phases, and the Materials Project or the COD lists a sample in its space group.", "Occupations of the d shells' natural orbitals, out of 1 for each spin, with U = 2.3 eV on Co: Co, majority 1.00 × 3, 0.99 × 2 and minority 1.00, 0.99, 0.10, 0.09, 0.04.", "The electrons with a U may settle in several states, and this is the lowest that a search found in this cell."]}, "run_times": {"relaxation_and_ground_state": ["The learned potential PET-OMat, first guess at the structure, which DFT may not use (44 atoms): 23 s on 4 vCPUs (AMD EPYC).", "r²SCAN+U+rVV10 single point, 27 runs: from 7 s (44 atoms, 16 k-points, light settings) to 23 s (44 atoms, 30 k-points, spin-polarised) on 16 vCPUs (AMD EPYC), summing to 7.0 min.", "r²SCAN+U+rVV10 search for the lowest filling of the orbitals, 3 runs (spin-polarised, light settings): from 45 s (88 atoms, 4 k-points) to 92 s (44 atoms, 8 k-points) on 16 vCPUs (AMD EPYC), summing to 3.7 min.", "r²SCAN+U+rVV10 relaxation, 5 runs (spin-polarised): from 28 s (44 atoms, 16 k-points, 10 steps) to 77 s (88 atoms, 4×4×4 k-mesh, 2 steps) on 16 vCPUs (AMD EPYC), summing to 4.7 min.", "r²SCAN+U+rVV10 single point with band energies, 2 runs (88 atoms, 4×4×4 k-mesh, spin-polarised): 2.2 min (bands at 44 k-points) and 2.6 min (bands at 68 k-points) on 16 vCPUs (AMD EPYC).", "Together these used 5.4 vCPU-hours."]}}